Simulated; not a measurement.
{"formula": "Cu2(HF)2(HF2)F2", "space_group": "C2/c", "property": "refractive index and optical absorption", "method": {"name": "r²SCAN by independent particles, moved to HSE06's gap, without excitons, local fields, phonons or spin–orbit coupling", "program": "dft", "known_error": "We have no test on magnets, and in our tests on 54 other crystals with direct gaps over 1.2 eV, it missed the refractive index measured below the gap by 3% on average."}, "notes": ["The onsets share the error of HSE06's gap. In our tests on 44 magnetic insulators of 3d metals, HSE06 missed the measured gap, mostly an edge of absorption, by 0.7 eV on average, and was usually too wide.", "Coordinates of k are in the reciprocal axes of the conventional cell.", "The remaining notes are on the crystal's structure and ground state.", "r²SCAN can choose the wrong magnetic order, or give one to a crystal that really has none."], "caution": "Some of these results are doubtful; see the notes after them.", "structure": {"cell": {"a": 9.966, "b": 5.736, "c": 10.113, "beta": 117.41}, "sites": [["Cu", "8f", 0.0762, 0.2452, 0.0027], ["H", "4e", 0, 0.4832, 0.25], ["H", "8f", 0.1701, 0.0791, 0.7606], ["F", "8f", 0.0024, 0.4845, 0.3633], ["F", "8f", 0.1105, 0.0467, 0.623], ["F", "8f", 0.2143, 0.1112, 0.875]], "relaxed_in": "r²SCAN", "starting_structure": "a calculated one from the Alexandria database"}, "values": {"refractive_index_at_long_wavelengths": 2.31, "electronic_permittivity": 5.67, "refractive_index_at_589_nm": 1.22, "refractive_index_at_589_nm_by_polarisation": {"along b": 0.95, "at 8° from a": 1.27, "nearly perpendicular to the ab plane": 1.45}, "birefringence_at_long_wavelengths": 1.348, "birefringence_at_589_nm": 0.496, "abbe_number": null, "onset_of_direct_absorption_at_1_per_μm_eV": 0.65, "onset_above_band_gap_eV": 0.03, "onset_of_direct_absorption_at_10_per_μm_eV": 0.68, "direct_absorption_at_589_nm_per_μm": 0.46, "efficiency_of_an_ideal_solar_cell_0.5_μm_thick_by_direct_absorption_percent": 6.6}, "ground_state": {"method": "r²SCAN", "program": "dft", "energy_above_hull_meV_per_atom": 62, "magnetic_order": "ferromagnetic", "kind_of_order_is_decided_in_this_method": false}, "notes_on_the_results": {"notes": ["Every transition is moved up by 0.46 eV, which makes the least direct gap 0.65 eV, as in HSE06. The band gap in HSE06 is 0.61 eV, and without phonons nothing is absorbed between the two.", "The transition across r²SCAN's least direct gap, at the zone-boundary point k = (1, 0, 0), is forbidden or nearly so: its Kane energy 2|p|²/m is under 0.01 eV. No transition at that point up to 3.0 eV higher has a mean Kane energy of 1 eV. But absorption is strong just above that gap, so the transition across the least direct gap doesn't describe the edge.", "Up to 8 eV, the mean ε₂, smoothed by 0.1 eV, has peaks of 15 at 0.7 eV, 0.34 at 1.6 eV, 0.75 at 6.1 eV and 0.54 at 6.8 eV.", "Light of 589 nm lies above the direct gap, so the index there is the real part of a complex one, which we haven't tested and which can change fast with the wavelength. The mean index rises by 0.1687 from 656 to 486 nm, for an Abbe number of 1.3, which doesn't count, since the crystal absorbs at or near those wavelengths.", "The mean indices, the absorption, its onsets and the efficiency are from n and k averaged over the three principal polarisations, whose permittivities are the eigenvalues of the complex tensor. The electronic permittivity is the mean of those eigenvalues in the static limit, and so needn't be the mean index squared. At 589 nm the three polarisations have indices of 0.95, 1.27 and 1.45, and coefficients 4πk/λ of 0.54, 0.43 and 0.41 per μm. Where the polarisations differ much, a real film or powder can be far from their mean, depending on its grains' size and orientation.", "Sunlight (AM1.5G) offers 61.8 mA/cm² above the band gap of 0.61 eV, of which a film 500 nm thick on a mirror, with no reflection at its front, absorbs 22.5. With only the radiative loss of a perfect absorber with that gap, a film's efficiency would be 6.6%. That is as uncertain as the absorption near the edge.", "At photon energies where a polarisation has a negative ε₁ and an ε₂ under 0.05, it reflects light and hardly absorbs it, so its k counts as zero in the absorption, the onsets and the efficiency. That holds for a uniform film, and for these smeared lines, which have no far tails. Lines with tails could absorb much of that light, and so could a film of very fine grains, unless all three ε₁ are negative. Counting that k would raise the efficiency from 6.6 to 13.0%.", "The shift exceeds the gap that it corrects, so the strength of the absorption near the edge is uncertain. Where that absorption is strong, the index is uncertain too, even at long wavelengths. In a magnet one shift for all transitions is crude, and those within an ion's own shell, which colour many such crystals, are missing.", "The remaining notes are on the crystal's structure and ground state.", "The magnetic order is undecided, since the lowest states are too close to rank with confidence.", "Without a U, the gap in r²SCAN of a compound with moments on an open d shell can be several times too narrow."]}, "run_times": {"this_property": ["HSE06 single point with band energies, 3 runs (22 atoms, 30 k-points, bands at 5 k-points, spin-polarised): 51 to 93 s each on 16 vCPUs (Intel Xeon), summing to 3.3 min.", "PBEsol+U single point, 2 runs (22 atoms, 15 k-points, spin-polarised): 9 s each on 4 vCPUs (Intel Xeon).", "PBEsol+U search for the lowest filling of the orbitals (22 atoms, 15 k-points, spin-polarised, light settings): 96 s on 4 vCPUs (Intel Xeon).", "r²SCAN single point with independent-particle optics (22 atoms, 192 k-points, 143 bands, k·p interpolation between the k-points, spin-polarised): 65 s on 16 vCPUs (AMD EPYC).", "r²SCAN single point with independent-particle optics (22 atoms, 192 k-points, 1 k-point for the optics, 26 empty bands, spin-polarised): 59 s on 16 vCPUs (Intel Xeon).", "Together these used 93 vCPU-minutes."]}}